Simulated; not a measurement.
{"formula": "BiAlO3", "space_group": "I4/mcm", "property": "electric field gradients and quadrupole couplings", "method": {"name": "r²SCAN", "program": "dft", "known_error": "In our tests on 74 crystals, 83 quadrupole couplings of various elements lay typically 10% from the measured ones, and within 25% four times in five, though small ones can be far off."}, "notes": ["The gradients are for atoms at rest. Vzz is the tensor's principal value of largest size. A coupling is the size of eQVzz/h, for the isotope's tabulated quadrupole moment Q (Stone, IAEA, INDC(NDS)-0833, 2021, and for Bi arXiv:2503.19488). A site's number counts its element's sites in the structure's order. The gradients are calculated with harder PAW data than usual, which can change the gradients at elements other than Bi by about a tenth.", "Spin–orbit coupling is left out, which can move the gradients at and beside Bi. In our tests it moved some heavy elements' by next to nothing, and Bi's in Bi₂Se₃ by over half.", "The remaining notes are on the crystal's structure and ground state.", "With spin–orbit coupling a gap in r²SCAN is usually too narrow, so it needn't be nearer the real one than the gap without."], "caution": "The crystal's structure or ground state is in some doubt; see the notes after the results.", "values": {"sites": {"Bi": {"Vzz_1e21_V_per_m2": -19.3, "asymmetry": 0.0, "Vzz_axis": "along c", "isotope": "209Bi", "quadrupole_coupling_size_MHz": 197, "highest_NQR_line_MHz": 32.8}, "Al": {"Vzz_1e21_V_per_m2": 0.176, "asymmetry": 0.0, "isotope": "27Al", "quadrupole_coupling_size_MHz": 0.624, "highest_NQR_line_MHz": 0.187}, "O1": {"Vzz_1e21_V_per_m2": 0.034, "asymmetry": 0.0, "isotope": "17O", "quadrupole_coupling_size_MHz": 0.021, "highest_NQR_line_MHz": 0.006}, "O2": {"Vzz_1e21_V_per_m2": -1.4, "asymmetry": 0.05, "isotope": "17O", "quadrupole_coupling_size_MHz": 0.866, "highest_NQR_line_MHz": 0.26}}}, "structure": {"cell": {"a": 5.301, "c": 7.617}, "sites": [["Bi", "4b", 0, 0.5, 0.25], ["Al", "4c", 0, 0, 0], ["O", "4a", 0, 0, 0.25], ["O", "8h", 0.2045, 0.7045, 0]], "relaxed_in": "r²SCAN", "starting_structure": "a calculated one from the Open Quantum Materials Database"}, "ground_state": {"method": "r²SCAN", "program": "dft", "energy_above_hull_meV_per_atom": 93, "magnetic_order": "none"}, "notes_on_the_results": {"notes": ["By Löwdin's projections, Bi's p orbital along the axis of Vzz holds 0.52 electrons, and the two across it 0.48 each on average. These counts move charge from anions to cations, so they compare only between sites with like neighbours, and to about 0.03 electron. In our tests an imbalance of under 0.2 electron followed the gradient poorly.", "The remaining notes are on the crystal's structure and ground state.", "Another structure of this formula, one built by analogy with a form of BiGaO₃, in space group Pcca, lies 46 meV per atom below the crystal.", "Another structure of this formula, a measured one (COD 4002369) in space group R3c, lies 39 meV per atom below the crystal.", "Without spin–orbit coupling, a wide gap in r²SCAN of an oxide of Bi is typically within about 10% of the measured edge of absorption."]}, "run_times": {"this_property": ["r²SCAN single point with electric field gradients (10 atoms, 7×7×7 k-mesh, 800 eV cutoff): 6 s on 4 vCPUs (AMD EPYC).", "r²SCAN single point (10 atoms, 7×7×7 k-mesh): 8 s on 4 vCPUs (AMD EPYC).", "Together these used 56 vCPU-seconds."]}}